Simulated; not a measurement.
{"formula": "ZnIn4P4S", "space_group": "R3m", "property": "core-level binding energy in X-ray photoemission", "of": {"line": "In 3d5/2"}, "method": {"name": "HSE06 without the valence electrons' spin–orbit coupling, with a core electron taken out of one atom in a supercell of 90 atoms, and the valence electrons relaxed (ΔSCF)", "program": "dft", "known_error": "In our tests without moments, this calculation in HSE06 put 15 measured lines of elements past Ti too low by 0.4 to 2.8 eV, so only differences between one element's crystals should be set against measurements."}, "notes": ["The hole leaves the supercell charged. The DFT code adds 0.17 eV for its periodic images, with the electrons' permittivity of 8.5 to 8.8 that it gives in r²SCAN.", "Counted from the valence band's top, an energy tells as much of that top as of the atom's charge, and a spectrum that is counted from the Fermi level would lie higher.", "The sites of In are numbered as the structure lists them, and a value without a site is the mean over its atoms.", "The energies are the calculation's own, with no measured line to set their scale. In the supercell, the DFT code's search for a lower state of the electrons was off. Satellites, vibrations and surfaces are left out."], "caution": "The crystal's structure or ground state is in some doubt; see the notes after the results.", "structure": {"cell": {"a": 4.113, "c": 50.026}, "sites": [["Zn", "3a", 0, 0, 0], ["In", "3a", 0, 0, 0.2001], ["In", "3a", 0, 0, 0.3966], ["In", "3a", 0, 0, 0.6015], ["In", "3a", 0, 0, 0.7983], ["P", "3a", 0, 0, 0.0461], ["P", "3a", 0, 0, 0.2513], ["P", "3a", 0, 0, 0.4478], ["P", "3a", 0, 0, 0.8495], ["S", "3a", 0, 0, 0.6516]], "relaxed_in": "r²SCAN+rVV10", "starting_structure": "a calculated one, made by putting other elements into a structure from the Materials Project or the Crystallography Open Database and relaxing it with the learned potential PET-OMat"}, "values": {"binding_energy_from_the_valence_band_top_eV": 441.26, "binding_energy_from_the_valence_band_top_by_site_eV": {"In1": 441.36, "In2": 440.92, "In3": 441.63, "In4": 441.13}, "counted_from": "the valence band's top"}, "ground_state": {"method": "r²SCAN+rVV10", "program": "dft", "energy_above_hull_meV_per_atom": 38, "magnetic_order": "none"}, "notes_on_the_results": {"notes": ["The same calculation in plain r²SCAN gives a mean of 443.86 eV. Part of that difference is the core's own, and alike in all of the element's crystals.", "The remaining notes are on the crystal's structure and ground state.", "At its size, the gap in r²SCAN+rVV10 is typically 20 to 40% too narrow, by our tests, and can be under half the real one."]}, "run_times": {"this_property": ["HSE06 single point (10 atoms, 36 k-points): 17 s on 16 vCPUs (AMD EPYC).", "r²SCAN DFPT permittivity and Born charges with their ground state (10 atoms, 169 k-points, 675-point k-mesh for the density and further k-points of its own for the field's response): 91 s on 16 vCPUs (AMD EPYC).", "pydefect, image-charge correction: 2 s on 4 vCPUs (AMD EPYC).", "HSE06 ΔSCF core-level binding energy from a ground state and a spin-polarised core-hole run, 4 runs (90 atoms, 4 k-points): 79 min to 1.9 h each on 32 vCPUs (Intel Xeon), summing to 6.2 h.", "r²SCAN+rVV10 single point (10 atoms, 36 k-points): 10 s on 4 vCPUs (AMD EPYC).", "r²SCAN single point (10 atoms, 36 k-points): 11 s on 4 vCPUs (AMD EPYC).", "r²SCAN ΔSCF core-level binding energy from a ground state and a spin-polarised core-hole run, 4 runs (90 atoms, 4 k-points): 2.6 to 3.1 min each on 16 vCPUs (AMD EPYC), summing to 12 min.", "Together these used 203 vCPU-hours."]}}